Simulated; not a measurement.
{"material": "amorphous La₅₃Zr₄₀Ge₇ oxide", "nominal_atomic_percent": {"Ge": 2.56, "La": 19.38, "O": 63.44, "Zr": 14.63}, "how_its_cells_were_made": "The learned potential PET-MAD-S 1.6 cooled 6 melts of about 101 atoms (starting temperature 3900 to 4500 K) at 86 to 98 K/ps, with its pressure corrected to DFT's, to 45% of their starting temperature, and then to 300 K in a few ps. VASP, in r²SCAN+rVV10 without spin, then relaxed each glass's atoms and volume at 0 K. Springs kept the hot anions from pairing. So fast a quench leaves more disorder than a real glass has, and the composition may really crystallise or unmix.", "cells": 6, "density": {"method": "The volume that VASP's r²SCAN+rVV10 gave after the learned potential's quench.", "known_error": "It was 4% from the measured density (root mean square) in 45 oxide glasses and dense films.", "g_per_cm3": 5.91}, "thermal_conductivity": {"method": "Calculated by the harmonic theory of Allen and Feldman, in r²SCAN+rVV10 without spin, by our plane-wave PAW DFT code. That relaxed each cell's atoms again at its volume, to 0.003 eV/Å, and found its force constants by perturbation theory, at 500 eV and Γ. They were interpolated to 4×4×4 wavevectors, with the long-ranged forces of the Born charges. A mode's diffusivity sums its couplings to the others by the heat flux, and we gave that sum's delta function a Gaussian's standard deviation of 0.9 to 0.99 meV, which is four spacings of the lower half of the modes. The modes have Bose–Einstein statistics, and the structure is frozen at every temperature. Anharmonicity, the long free paths of sound waves, any electrons' heat and a film's interfaces are left out.", "known_error": "It usually reads low, and it failed its check on films. For about 55 bulk oxide glasses at room temperature, it gave a median 0.8 of the measured value, and 0.65 to 1.1 for eight in ten. About a quarter of those were measured as diffusivities, which we multiplied by our own heat capacities. For 19 oxide and nitride films the median was 0.8 too, but that range was 0.5 to 1.6, and it predicted the changes between one laboratory's films no better than assuming none. In–Zn and In–Ga–Zn oxides read 0.45 to 0.75, and no oxide of Hf or Zr could be checked. Other temperatures are nearly unchecked, and the cold values can be much lower still, as Si₃N₄'s was at 100 K.", "numerical_tests": "In tests on three to fourteen oxide cells each, other k-points, a higher cutoff or HSE06 moved the value at 300 K by under 2%. Twice the atoms moved Al₂O₃'s by 2%, and SiO₂'s by −1 ± 8%. VASP's force constants, with our own sum, agreed within 3% in two cells.", "cautions": ["Some of these results are doubtful; see the notes after them."], "at_300_k_w_per_m_k": 0.769, "its_standard_error_over_the_cells": 0.009, "by_cell_at_300_k_w_per_m_k": {"1": 0.743, "2": 0.762, "3": 0.789, "4": 0.768, "5": 0.75, "6": 0.802}, "thermal_diffusivity_at_300_k_mm2_per_s": 0.34, "by_temperature_w_per_m_k": {"100 K": 0.413, "150 K": 0.558, "200 K": 0.657, "250 K": 0.724, "300 K": 0.769, "400 K": 0.823, "500 K": 0.852, "600 K": 0.869}, "notes_on_the_results": {"cautions": ["In cell 2, some interpolated modes away from Γ are imaginary, and are left out."]}}, "minimum_thermal_conductivity": {"method": "Cahill and Pohl's formula, for comparison, with the speeds of sound from Voigt's averages of VASP's r²SCAN+rVV10 elastic constants. For those a learned potential proposed how the ions follow a strain.", "known_error": "For about 75 oxides and nitrides, the value at 300 K was a median 1.0 times the measured one, and 0.7 to 1.6 for eight in ten. Such cells' Young's moduli average about a fifth under the measured ones, so the speeds are probably a tenth low.", "longitudinal_and_transverse_speeds_km_per_s": [5.01, 2.54], "at_300_k_w_per_m_k": 0.85, "at_high_temperature_w_per_m_k": 0.94}, "thermodynamics": {"method": "Our harmonic sums over the same r²SCAN+rVV10 modes of our DFT code, at constant volume.", "known_error": "They weren't checked against measurements. They leave out anharmonicity, expansion, the glass transition and the configurational entropy.", "heat_capacity_j_per_g_k": {"100 K": 0.176, "150 K": 0.256, "200 K": 0.315, "250 K": 0.355, "300 K": 0.383, "400 K": 0.418, "500 K": 0.437, "600 K": 0.448}, "vibrational_entropy_at_300_k_j_per_k_and_mole_of_atoms": 22.7, "zero_point_energy_mev_per_atom": 58.9}, "vibrations": {"method": "Our sums over the same harmonic r²SCAN+rVV10 modes and Allen–Feldman diffusivities of our DFT code, with the cells pooled. A participation ratio is 1 where all atoms share a mode's energy equally.", "known_error": "They weren't checked against measurements. In four cells of various glasses, VASP's wavenumbers agreed within about 5 cm⁻¹ (root mean square). So small a cell describes the lowest band poorly, and overstates a localised mode's participation ratio.", "columns": ["per cent of the modes", "their mean diffusivity in mm²/s", "per cent of the conductivity at 300 K", "their mean participation ratio at Γ", "per cent of the infrared intensity at Γ, by the Born charges of every cell"], "by_wavenumber_per_cm": {"0 to 50": [2.2, 0.822, 6.6, 0.17, 0.2], "50 to 100": [9.5, 0.488, 16.8, 0.23, 1.4], "100 to 150": [11.2, 0.4, 15.9, 0.3, 3.6], "150 to 200": [10.1, 0.334, 11.7, 0.4, 6.9], "200 to 250": [9.8, 0.278, 9.1, 0.42, 9.1], "250 to 300": [9.3, 0.269, 7.9, 0.39, 15.8], "300 to 350": [9.0, 0.292, 7.9, 0.38, 19.3], "350 to 400": [7.8, 0.303, 6.6, 0.36, 12.4], "400 to 450": [7.2, 0.293, 5.6, 0.33, 10.2], "450 to 500": [6.1, 0.273, 4.0, 0.29, 6.4], "500 to 550": [4.8, 0.312, 3.3, 0.3, 5.7], "550 to 600": [3.7, 0.283, 2.1, 0.27, 2.7], "600 to 650": [2.6, 0.27, 1.3, 0.2, 2.0], "650 to 700": [2.7, 0.18, 0.8, 0.17, 1.7], "700 to 750": [2.3, 0.122, 0.4, 0.11, 1.4], "750 to 800": [1.6, 0.065, 0.1, 0.07, 1.0], "800 to 850": [0.3, 0.016, 0.0, 0.03, 0.2]}}, "dielectric_response": {"method": "Perturbation theory in r²SCAN+rVV10 by our DFT code, on a shifted 2×2×2 mesh, with the ions' part from the harmonic modes at Γ. One soft mode can dominate that part in a cell, so these are medians over every cell.", "known_error": "These weren't themselves checked against measurements. In 356 oxide cells both constants were a median 2% above those of a method in VASP, whose static constant erred by about 25% against measured oxides. That one was 1.6 to 1.8 times too high for five of nine films with much La or Zr, and only 0.4 to 0.6 of the four highest measured constants, those of Nb₂O₅, SrTa₂O₆, LaLuO₃ and a bismuth borate.", "electronic_dielectric_constant": 4.34, "static_dielectric_constant": 23.2, "mean_born_charges_e": {"Ge": 3.47, "La": 4.17, "O": -2.55, "Zr": 4.95}}, "run_times": ["r²SCAN+rVV10 relaxation, perturbation theory with a field and Allen–Feldman sums in our DFT code, 6 runs (96 to 104 atoms): 593 to 822 s each on 16 vCPUs (AMD EPYC)."]}